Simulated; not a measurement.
{"formula": "Rb3ReH8", "space_group": "I-42m", "property": "band gap", "method": {"name": "HSE06, without phonons or spin–orbit coupling, but for the values that name the coupling", "program": "dft", "known_error": "In our tests on 150 semiconductors to which it gave 1 to 4 eV, HSE06 missed the measured gap by 0.3 eV on average, and was up to about 1 eV too narrow in ionic ones."}, "notes": ["The change that spin–orbit coupling makes to the gap is from HSE06 made self-consistent with it."], "values": {"band_gap_eV": 3.24, "gap_type": "direct", "valence_top_at": "Γ", "conduction_bottom_at": "Γ", "least_direct_gap_eV": 3.24, "band_gap_with_spin_orbit_eV": 3.24, "least_direct_gap_with_spin_orbit_eV": 3.24}, "structure": {"cell": {"a": 6.55, "c": 8.279}, "sites": [["Rb", "2a", 0, 0, 0], ["Rb", "4d", 0, 0.5, 0.25], ["Re", "2b", 0, 0, 0.5], ["H", "8i", 0.1048, 0.1048, 0.3316], ["H", "8i", 0.1819, 0.1819, 0.5527]], "relaxed_in": "r²SCAN", "starting_structure": "a calculated one from the Alexandria database"}, "ground_state": {"method": "r²SCAN", "program": "dft", "energy_above_hull_meV_per_atom": 0, "band_gap_eV": 2.56, "band_gap_with_spin_orbit_eV": 2.56, "magnetic_order": "none"}, "run_times": {"this_property": ["HSE06 single point with band energies (12 atoms, 75 k-points, bands at 6 k-points): 17 s on 16 vCPUs (AMD EPYC).", "HSE06 single point (12 atoms, 3×3×3 k-mesh): 8 s on 16 vCPUs (Intel Xeon).", "HSE06+SOC single point (12 atoms, 3×3×3 k-mesh): 26 s on 16 vCPUs (Intel Xeon).", "Together these used 14 vCPU-minutes."]}}